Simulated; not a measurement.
{"formula": "CuMg(SeO4)2", "space_group": "P2_1/c", "property": "band gap", "method": {"name": "HSE06, without phonons or spin–orbit coupling", "program": "dft", "known_error": "In our tests on nine magnetic oxides of copper, HSE06's gap was always wider than the measured one, by 1.4 eV on average."}, "notes": ["HSE06's band edges were sought on its k-mesh, at points where the ground state's bands lie at or near their edges, and where its own levels pointed to a narrower gap. So a place that symmetry doesn't fix is usually taken from those bands, and is only rough.", "Excitations within a partly filled d shell can absorb light far below this gap.", "Coordinates of k are in the reciprocal axes of the conventional cell.", "The remaining notes are on the crystal's structure and ground state.", "r²SCAN can choose the wrong magnetic order, or give one to a crystal that really has none."], "values": {"band_gap_eV": 4.21, "gap_type": "indirect", "valence_top_at": "zone-boundary point k = (0.5, 0, 0)", "conduction_bottom_at": "near k = (0.28, 0.45, −0.5)", "least_direct_gap_eV": 4.29, "least_direct_gap_at": "zone-boundary point k = (0.5, 0.5, −0.5)", "sizes_of_the_largest_moments_within_atomic_spheres_μB": {"Cu": 0.78}}, "structure": {"cell": {"a": 5.024, "b": 8.845, "c": 8.061, "beta": 122.52}, "sites": [["Cu", "2a", 0, 0, 0], ["Mg", "2d", 0.5, 0, 0.5], ["Se", "4e", 0.1857, 0.1834, 0.7257], ["O", "4e", 0.1515, 0.6352, 0.9676], ["O", "4e", 0.1784, 0.127, 0.2438], ["O", "4e", 0.2455, 0.1211, 0.9357], ["O", "4e", 0.4829, 0.1284, 0.7115]], "relaxed_in": "r²SCAN", "starting_structure": "a guess, made by putting other elements into another crystal's structure, and relaxing or resizing it with learned potentials"}, "ground_state": {"method": "r²SCAN", "program": "dft", "energy_above_hull_meV_per_atom": 0, "band_gap_eV": 1.74, "magnetic_order": "antiferromagnetic"}, "run_times": {"this_property": ["HSE06 single point with band energies (24 atoms, 24 k-points, bands at 6 k-points, spin-polarised): 94 s on 16 vCPUs (AMD EPYC)."]}}